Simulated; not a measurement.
{"formula": "LaV2O6(IO3)", "space_group": "Pbcm", "property": "spin–orbit splittings at the band edges", "method": {"name": "r²SCAN with spin–orbit coupling", "program": "dft", "known_error": "In our tests on 11 semiconductors with no atom heavier than tellurium, r²SCAN's split-off energies were typically 5% under the measured ones (in Carrier and Wei, arXiv:cond-mat/0403409), while its gaps are usually too narrow, and its spin splittings have had only one test against measurement (Sakano et al., arXiv:1205.3005)."}, "notes": ["The bands, and so the gap, were made self-consistent with spin–orbit coupling, with no atom moved.", "The crystal has an inversion, which with time reversal keeps every level twofold, so no band's spins are split.", "Coordinates of k are in the reciprocal axes of the conventional cell.", "The remaining notes are on the crystal's structure and ground state.", "In our tests on thirteen oxides of pentavalent V, the gap in r²SCAN was from 13% narrower than the measured one to 30% wider, and more often wider."], "values": {"r²SCAN_gap_without_the_coupling_eV": 2.83, "r²SCAN_gap_with_the_coupling_eV": 2.83, "valence_top_at": "Γ", "conduction_bottom_at": "near k = (0, 0, 0.42)", "valence_spin_splitting_meV": 0, "valence_spin_splitting_coefficient_α_eV_Å": 0, "conduction_spin_splitting_meV": 0, "conduction_spin_splitting_coefficient_α_eV_Å": 0}, "structure": {"cell": {"a": 7.105, "b": 14.63, "c": 7.285}, "sites": [["La", "4d", 0.1521, 0.0485, 0.25], ["V", "4c", 0.4726, 0.25, 0], ["V", "4d", 0.1789, 0.7711, 0.25], ["I", "4d", 0.2961, 0.4421, 0.25], ["O", "4c", 0.7442, 0.25, 0], ["O", "4d", 0.0095, 0.6951, 0.25], ["O", "4d", 0.0833, 0.8735, 0.25], ["O", "4d", 0.4619, 0.7768, 0.25], ["O", "4d", 0.4773, 0.9953, 0.25], ["O", "8e", 0.1761, 0.5082, 0.0718], ["O", "8e", 0.3404, 0.1591, 0.0416]], "relaxed_in": "r²SCAN", "starting_structure": "a measured one from the Crystallography Open Database"}, "ground_state": {"method": "r²SCAN", "program": "dft", "energy_above_hull_meV_per_atom": 0, "magnetic_order": "none"}, "notes_on_the_results": {"notes": ["Without the coupling, neither edge is a threefold level that lies clear of the other bands, so no split-off energy is given."]}, "run_times": {"this_property": ["r²SCAN+SOC single point with band energies (52 atoms, 18 k-points, with a search for the band edges over many further k-points): 49 s on 16 vCPUs (AMD EPYC)."]}}